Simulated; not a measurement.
{"formula": "SnO", "space_group": "Pmn2_1", "property": "point defect", "of": {"defect": "interstitial Li"}, "method": {"name": "HSE06 supercell at one k-point, with the atoms held where r²SCAN+rVV10 left them after a search in PBEsol, and corrected for its size", "program": "VASP 6.6.1, with our DFT code for the band gap and the permittivities, and pydefect 0.10.1 for the correction"}, "notes": ["Charges from +1 to −1 were calculated, in a supercell of 48 atoms whose images lie 9.9 Å apart. There, at one mean-value k-point, away from Γ, VASP relaxed eight defect structures with PBEsol, and then, with r²SCAN+rVV10, the best at each charge that the defect held. A relaxation stops, often at its first step in the second functional, once it is predicted to gain under 4 meV more in the first or 8 meV in the second, and that gain is counted. One that runs out of steps may have up to 50 meV left. The size correction (after Kumagai and Oba) uses a static permittivity of 9.5 to 13.9 by axis.", "Only the nearest neighbours are listed, so longer bonds may be left out.", "A shallow level's depth isn't the hybrid's own, since the model takes its mass and permittivity from the study in r²SCAN.", "The remaining notes are on the crystal's structure and ground state.", "A real form can lie above another if it is made at high pressure or temperature. DFT can also misrank two forms, as r²SCAN puts rutile above anatase, and hcp Co above bcc.", "The gap in r²SCAN+rVV10 is typically 20 to 30% too narrow, by our tests."], "caution": "Some of these results are doubtful; see the notes after them.", "values": {"host_band_gap_eV": 2.08, "stable_charges": [1, 0], "transition_levels": [{"charges": "+1/0", "above_valence_band_eV": 2.04, "below_conduction_band_eV": 0.04, "kind": "shallow donor"}]}, "structure": {"cell": {"a": 3.303, "b": 5.757, "c": 4.001}, "sites": [["Sn", "2a", 0, 0.2295, 0], ["O", "2a", 0, 0.8936, 0.2156]], "relaxed_in": "r²SCAN+rVV10", "starting_structure": "a calculated one from the Materials Project"}, "ground_state": {"method": "r²SCAN+rVV10", "program": "our DFT code", "energy_above_hull_meV_per_atom": 130, "magnetic_order": "none"}, "notes_on_the_results": {"notes": ["VASP then ran HSE06 on two of the defect's structures and on the perfect cell, with the atoms held. Those are the states that were stable in r²SCAN or might become so, and the hybrid hasn't tested any other charge. The valence-band top is the perfect cell's highest level, moved by r²SCAN's step from its k-point to the true top, and the gap of 2.1 eV is HSE06's by our DFT code. These values leave out spin–orbit coupling, which narrows the ground state's gap by 0.08 eV.", "As the Fermi level rises through the gap, the defect's charge goes from +1 to 0. (+1/0) is shallow: no deeper state of its electron was found, and a hydrogen-like model with a calculated band mass of 0.35 free-electron masses binds it by roughly 0.036 eV. No negative state was found to be stable in the gap.", "Counting from the valence-band top, the study from r²SCAN+rVV10's energies, in the same gap, has (+1/0) shallow, about 0.036 eV from the conduction-band bottom by a hydrogen-like model.", "At a charge of +1, it has 3 O at 1.97 Å, and one Sn atom has moved 0.8 Å away from it.", "In HSE06 some of the charge is in a band at a charge of 0, so that state is left out.", "These further numbers aren't settled. A state at a charge of 0 isn't counted, since some of the charge is in a band. If it is counted, then by HSE06's own states, at +1 and 0, (+1/0) lies 0.18 eV below the conduction-band bottom. The energy of so spread an electron depends on the cell. At its one k-point, the perfect crystal's lowest empty level lies 0.15 eV above the conduction-band bottom, and the electron gains up to 0.14 eV by exchange with itself.", "The remaining notes are on the crystal's structure and ground state.", "Another structure of this formula, a measured one (COD 1100021) in space group P4/nmm, lies 91 meV per atom below the crystal."], "on_the_method": {"known_error": "This sort of defect wasn't checked systematically, but donors' levels deeper than 0.1 eV were 0.3 eV from measured ones on average, and anion vacancies' 0.5 eV."}}, "run_times": {"this_property": ["Our DFT code, r²SCAN single point, 2 runs (4 atoms): 3 s (120 k-points) and 7 s (490 k-points) on 4 vCPUs (Intel Xeon 6975P-C).", "Our DFT code, r²SCAN single point with band energies, 3 runs (4 atoms, 120 k-points): from 3 s (bands at 20 k-points) to 8 s (bands at 151 k-points) on 4 vCPUs, summing to 15 s.", "Our DFT code, HSE06 single point with band energies (4 atoms, 120 k-points, bands at 5 k-points): 32 s on 16 vCPUs (AMD EPYC).", "Our DFT code, r²SCAN single point with band energies (4 atoms, 315 k-points, bands at 4 k-points): 5 s on 4 vCPUs (AMD EPYC).", "Our DFT code, r²SCAN DFPT Γ-point phonons, permittivity and Born charges with their ground state (4 atoms, 180 k-points, further k-points of its own for the field's response): 30 s on 4 vCPUs (Intel Xeon 6975P-C).", "pydefect, finite-size charge corrections, 9 runs: 1 to 3 s each on 4 vCPUs, summing to 22 s.", "Its runs, timed or not, include those on the perfect crystal, and the semilocal search for the defect's structures."]}}